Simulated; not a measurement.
{"formula": "NiGa5", "space_group": "I4/mcm", "property": "surface energy and work function", "of": {"face": "(1 1 0)", "terminations": ["2 Ga, with Ga at 1.33 Å beneath it as cut", "Ga, with NiGa at 0.88 Å beneath it as cut"]}, "method": {"name": "r²SCAN on a slab", "program": "dft", "known_error": "In our r²SCAN tests, work functions were 0.2 eV too low on average and up to 0.7 (37 faces of 16 crystals), and five elements' mean surface energies within 21% of measurement; compounds' are untested."}, "notes": ["The slab has no spin, so any moment that Ni would take up at the face is left out.", "The surface stress is rough: in our test on one face of a metal, it went from 0.8 to 1.9 N/m with the mesh and the thickness.", "The cut breaks 23.5 Ga–Ga (2.67 to 2.79 Å) and 9.4 Ni–Ga (2.60 Å) bonds per nm², for the two new faces together.", "The slab's two sides differ, so its energy and stress are their means, and any pair of numbers is in the order of the terminations.", "The slab is bare and stoichiometric. A learned potential (PET-OMat) chose its cut and starting positions, from which r²SCAN relaxed it, with its middle held. A reconstruction may have been missed, and no other thickness was tried."], "values": {"mean_surface_energy_J_per_m2": 0.74, "work_function_eV": [4.4, 4.11], "mean_tensile_surface_stress_averaged_over_directions_N_per_m": 2.0, "outer_atoms_move_out_from_slab_middle_A": [{"Ga": 0.15}, {"Ga": -0.22}]}, "structure": {"cell": {"a": 6.276, "c": 9.604}, "sites": [["Ni", "4a", 0, 0, 0.25], ["Ga", "4c", 0, 0, 0], ["Ga", "16l", 0.1505, 0.6505, 0.1431]], "relaxed_in": "r²SCAN", "starting_structure": "a calculated one from the Materials Project", "slab": {"atoms": 36, "thickness_A": 13.3, "surface_cell": {"a": 6.54, "b": 6.54, "gamma": 94.5}}}, "ground_state": {"method": "r²SCAN", "program": "dft", "energy_above_hull_meV_per_atom": 35, "magnetic_order": "none"}, "run_times": {"this_property": ["The learned potential PET-OMat, first guess at the structure, which DFT may not use (12 atoms): 10 s on 4 vCPUs (Intel Xeon).", "The learned potential PET-OMat, screening and relaxations of candidate slabs, 3 runs (at most 112 atoms): from 97 s (1 face) to 7.9 min (12 faces) on 16 vCPUs (AMD EPYC), summing to 11 min.", "r²SCAN relaxation in a fixed cell (36 atoms, 36 k-points, cell with vacuum, 5 steps): 1.7 min on 4 vCPUs (AMD EPYC).", "r²SCAN relaxation in a fixed cell (48 atoms, 24 k-points, cell with vacuum, 7 steps): 94 s on 16 vCPUs (AMD EPYC).", "r²SCAN single point, 3 runs: from 65 s (12 atoms, 1,215 k-points) to 4.6 min (24 atoms, 585 k-points) on 4 vCPUs, summing to 7.8 min.", "r²SCAN single point (48 atoms, 45 k-points, cell with vacuum): 56 s on 16 vCPUs (AMD EPYC).", "r²SCAN relaxation in a fixed cell (48 atoms, 24 k-points, cell with vacuum, 15 steps): 3.1 min on 16 vCPUs (AMD EPYC).", "r²SCAN relaxation in a fixed cell, 2 runs (36 atoms, 36 k-points, cell with vacuum): 83 s (6 steps) and 2.3 min (5 steps) on 4 vCPUs.", "r²SCAN single point (48 atoms, 45 k-points, cell with vacuum): 94 s on 16 vCPUs (AMD EPYC).", "r²SCAN single point, 3 runs: from 1.9 min (12 atoms, 1,134 k-points) to 6.5 min (36 atoms, 81 k-points, cell with vacuum) on 4 vCPUs, summing to 10 min.", "Together these used 6.5 vCPU-hours.", "These runs were for 5 cuts of its faces together."]}}